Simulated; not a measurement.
{"what": "Modifying a surface, as before an etch: added I, on bare InP(110)", "coverage": "16 I atoms in the cell, which is 10.9 per nm², or 8/3 for each (1×1) cell of the unreconstructed face", "series": "The coverage changes, through 2, 4, 6, 8, 12, 16 and 18 in the cell.", "method": "Plane-wave PAW DFT in our DFT code, with a smooth cutoff centred on 570 eV, a Γ-centred 3×3 mesh, a dipole correction, and Gaussian smearing of 0.02 eV, extrapolated to zero. Slabs and gases were relaxed in r²SCAN+rVV10. RPBE, rev-vdW-DF2 and HSE06 are single points on the r²SCAN+rVV10 structures and lattice, and of those only rev-vdW-DF2 has dispersion. The cell keeps the untreated lattice, so a modified layer can be strained. Energies have no zero-point, thermal or spin–orbit terms, and none is a barrier. Each slab's energy had a search for lower electronic states, spin-polarised ones included (a lighter one in HSE06). Each gas is the lowest of a few shapes, in each functional's own lowest spin, which needn't be the measured ground state.", "starting_surface": "In₃₀P₃₀, over 147.0 Å². The slab was cut from the bulk crystal, with 5 atomic layers and a bare, relaxed back. The lowest 2 are held.", "search": "Basin hopping with short anneals, on the learned potentials PET-MAD-XS and PET-MAD-S (1.6), which have no spin, tried 13,648 structures, with the added atoms on the surface, in its bonds and beneath it. From the lowest, 200 more were tried on another learned potential. The lowest structures at a neighbouring coverage (after a further search) and with other added elements were also tried here, first on a learned potential. The structure shown was missed by this coverage's own search, and made from the lowest with another element in the added one's place. The surface's own atoms could move, but none was added or lost. A structure didn't count if a molecule had come off, if two like added atoms had bonded, if one lay among the held atoms, or if it stood over 6 Å above the starting top. As that limit had refused lower structures here, a last search of 3,409 more, and then on the other potential, allowed 9 Å. DFT calculated 25 of them and relaxed 19, with PET-MAD-S choosing the optimiser's steps. The lowest in this cell needn't be the real surface's form, nor one that it can reach.", "known_errors": "This kind's check against measurements passed for structures, and missed for energies and levels. In r²SCAN+rVV10, 25 bond lengths of adatoms on metals, Si and Ge were off by a mean 1.3% (0.03 Å), and the commonest site was right in all 30 layers, though for I on Ni(100) the lowest structure was a rebuilt one, and not the measured overlayer. It overbound H, O, Cl and I on metals by a mean 12% of the bond to the free atom (0.41 eV in 14 cases, against a mark of 8%), and by 28% in the four with a halogen. On those 14, rev-vdW-DF2 erred by 12% and RPBE by 5%. They take the lowest calculated coverage, which can be below the measured one. In r²SCAN+rVV10, eight changes of a work function, ionisation energy or electron affinity were off by a mean 38% (0.51 eV, against a mark of 25%), and 11 of 12 measured signs were right. The largest error was 87% (2.6 eV), for O on diamond, where the search found a rebuilt layer that the real surface needn't have. No binding energy was checked on a semiconductor. Against nine measured enthalpies of reactions among main-group gases, the bare electronic energies were off by a mean 2% (0.16 eV) in r²SCAN+rVV10, 8% in RPBE, 5% in rev-vdW-DF2 and 2% in HSE06. Against four of tungsten's fluorides, which also lack spin–orbit coupling, r²SCAN+rVV10 overbound by a mean 7% (0.9 eV). Removal energies haven't been checked against measurements, and aren't etch rates. They can jump by several eV between coverages, with how well the hole heals. Of about 1,600 whose remaining atoms another calculation also reached, a fifth were over 10% lower with the rest in its lowest known form. RPBE's removal energies can be far below the others'. In one test each on Si, TiN and HfO₂, relaxing the slabs in RPBE at its own volume raised them by 1, 5 and 19% (up to 0.65 eV), which closed under a fifth of that difference. A second search, twice as hard and from another seed, ended over 0.05 eV a cell above or below the first in 3 of 78 plain overlayers, and in 33 of 76 rebuilt layers. Those 33 differed by a median 3% of the mean reaction energy (0.04 eV), and four by over 10%. On the same structures and one k-point, VASP differed from our DFT code by a mean 0.7% in both 173 reaction energies (0.01 eV) and 100 removal energies (0.03 eV). Lower structures can still have been missed. A rebuilt layer's shift of levels depends on the structure that its search ended in, which all the methods share. In 76 such layers a second search moved it by a mean 22% (0.24 eV) in r²SCAN+rVV10, and by up to 2 eV, with a change of sign. It moved 78 plain overlayers' shifts by a mean 4%, and seven of those by 0.05 to 0.5 eV.", "reaction_energies_eV (negative is downhill)": [{"reaction": "1/2 I₂(g) → I(surface)", "mean_from_the_starting_surface": {"r²SCAN+rVV10": -1.06, "RPBE": -0.56, "rev-vdW-DF2": -0.97, "HSE06": -0.79}, "methods_on_its_sign": "they agree"}, {"reaction": "I(g) → I(surface)", "mean_from_the_starting_surface": {"r²SCAN+rVV10": -2.11, "RPBE": -1.55, "rev-vdW-DF2": -2.08, "HSE06": -1.82}, "methods_on_its_sign": "they agree"}, {"reaction": "HI(g) → I(surface) + 1/2 H₂(g)", "mean_from_the_starting_surface": {"r²SCAN+rVV10": -1.01, "RPBE": -0.52, "rev-vdW-DF2": -0.96, "HSE06": -0.71}, "methods_on_its_sign": "they agree"}], "taking_off_an_atom": {"about": "The energy to take one atom of the surface into the gas, alone or with ligands from within 5 Å. PET-MAD-S ranked up to 12 unlike atoms that have enough within that reach, mostly with only their own and the nearest others, and DFT relaxed what the easiest of those left behind. That had no further search, so each value is an upper bound on its reaction's energy in this cell. A lone atom was taken from a modified site. Bonds and moves are net changes, since a like atom can drop into the hole. Only these products were tried.", "from_this_surface": [{"leaves_as": "InI₃(g)", "its_unpaired_electrons_in_r²SCAN+rVV10": 0, "energy_eV": {"RPBE": -0.44, "rev-vdW-DF2": 1.17, "HSE06": 0.29}, "methods_on_the_sign": "they disagree, though the two with dispersion agree", "bonds_cut": {"In–I": 1}, "its_ligands": "It had 3 of its 3 ligands already.", "atoms_tried": 2, "largest_move_of_the_rest_Å": 0.34}, {"leaves_as": "PI₃(g)", "its_unpaired_electrons_in_r²SCAN+rVV10": 0, "energy_eV": {"RPBE": -0.23, "rev-vdW-DF2": 1.44, "HSE06": 0.68}, "methods_on_the_sign": "they disagree, though the two with dispersion agree", "bonds_cut": {"P–P": 1, "In–I": 1, "P–I": 1}, "its_ligands": "It had 2 of its 3 ligands, and took 1 from other atoms.", "atoms_tried": 4, "largest_move_of_the_rest_Å": 1.5}, {"leaves_as": "InI(g)", "its_unpaired_electrons_in_r²SCAN+rVV10": 0, "energy_eV": {"RPBE": 0.74, "rev-vdW-DF2": 2.07, "HSE06": 1.97}, "methods_on_the_sign": "they agree", "bonds_cut": {"In–P": 2, "In–I": 2}, "net_bonds_gained_by_the_rest": {"P–I": 1, "In–P": -1}, "its_ligands": "It had 1 of its 1 ligand already.", "atoms_tried": 2, "largest_move_of_the_rest_Å": 2.47, "with_the_rest_in_its_lowest_known_form": {"about": "Another calculation reached a lower structure of the remaining atoms, by taking InI₃ off the surface with added I (18 in the cell). Getting there from this one may take several hops, which weren't calculated.", "energy_eV": {"r²SCAN+rVV10": 1.49, "RPBE": -0.19, "rev-vdW-DF2": 1.13, "HSE06": 0.86}}}], "from_the_starting_surface": [{"leaves_as": "In(g)", "its_unpaired_electrons_in_r²SCAN+rVV10": 1, "energy_eV": {"r²SCAN+rVV10": 5.54, "RPBE": 4.17, "rev-vdW-DF2": 4.62, "HSE06": 5.3}, "methods_on_the_sign": "they agree", "bonds_cut": {"In–P": 3}, "net_bonds_gained_by_the_rest": {"P–P": 2, "In–P": -2}, "atoms_tried": 2, "largest_move_of_the_rest_Å": 1.55, "with_the_rest_in_its_lowest_known_form": {"about": "Another calculation reached a lower structure of the remaining atoms, by taking InO off the surface with added O (1 in the cell). Getting there from this one may take several hops, which weren't calculated.", "energy_eV": {"r²SCAN+rVV10": 5.02, "RPBE": 3.9, "rev-vdW-DF2": 4.41, "HSE06": 4.75}}}]}, "levels_eV": {"about": "The edges are the highest filled and lowest empty levels on the mesh, from the vacuum over the top face. The whole slab's are often states of its untreated back, so the upper half's take only levels with a third or more of their weight above about the starting slab's middle, and can jump by 1 eV or more as a level crosses that share. They are a thin slab's, which may be surface states, and aren't the bulk's ionisation energy or electron affinity.", "edges": {"r²SCAN+rVV10": {"before": {"whole_slab": [-5.41, -4.01], "upper_half": [-5.41, -4.01]}, "after": {"whole_slab": [-6.01, -4.46], "upper_half": [-6.18, -4.46]}}, "HSE06": {"before": {"whole_slab": [-5.6, -3.83], "upper_half": [-5.6, -3.83]}, "after": {"whole_slab": [-6.28, -4.35], "upper_half": [-6.49, -4.35]}}}, "rise_of_the_vacuum_level_over_the_held_atoms'_potential": {"RPBE": 0.53, "rev-vdW-DF2": 0.51, "HSE06": 0.62}}, "other_structures": {"others_that_r²SCAN+rVV10_relaxed_to_within_0.01_to_0.2_eV_a_cell": 3, "some_with_other_sites_or_bonds (which needn't be the next lowest)": [{"r²SCAN+rVV10_energy_above_this_one_eV_a_cell": 0.14, "added_atoms": "6 I bonded to 2 In; 5 I bonded to 1 In; 3 I bonded to 2 In, with at least one of those over 0.6 Å above it; 2 I bonded to 1 P. Broken bonds of the surface's own: 16. New ones: 11."}, {"r²SCAN+rVV10_energy_above_this_one_eV_a_cell": 0.18, "added_atoms": "5 I bonded to 1 In; 5 I bonded to 2 In; 4 I bonded to 1 P; 1 I bonded to 1 P, with at least one of those over 0.6 Å above it; 1 I bonded to 2 In, with at least one of those over 0.6 Å above it. Broken bonds of the surface's own: 12. New ones: 4."}, {"r²SCAN+rVV10_energy_above_this_one_eV_a_cell": 0.37, "added_atoms": "8 I bonded to 1 In; 3 I bonded to 2 In; 3 I bonded to 2 In, with at least one of those over 0.6 Å above it; 2 I bonded to 1 P. Broken bonds of the surface's own: 16. New ones: 10."}]}, "structure": {"about": "Relaxed in r²SCAN+rVV10, in Cartesian Å, and without its 36 deepest atoms.", "cell": [[12.486, 0.0, 0.0], [0.0, 11.772, 0.0], [0.0, 0.0, 28.0]], "added": ["I 1.99 0.03 16.67", "I 6.43 5.03 16.20", "I 3.03 7.64 15.65", "I 9.10 7.41 14.94", "I 5.10 1.42 14.90", "I 0.31 2.32 14.47", "I 9.09 1.55 14.17", "I 0.10 5.99 13.91", "I 12.21 10.03 13.25", "I 4.00 4.54 12.75", "I 8.18 10.23 12.74", "I 4.15 10.02 12.73", "I 1.94 1.51 10.75", "I 10.53 7.37 10.71", "I 1.92 7.35 10.62", "I 10.52 1.44 10.60"], "others": ["In 1.99 9.95 14.70", "P 9.70 3.97 14.34", "P 7.04 6.28 14.18", "P 11.56 3.93 13.04", "P 8.06 4.68 12.96", "In 6.34 2.71 12.88", "P 6.26 7.57 10.81", "P 6.24 1.54 10.60", "In 8.13 5.91 10.55", "In 4.25 11.73 10.50", "In 8.16 11.67 10.44", "In 4.39 5.99 10.37", "P 12.48 4.62 8.73", "P 0.00 10.51 8.73", "In 6.27 8.70 8.53", "P 8.34 4.39 8.52", "P 4.19 10.24 8.46", "P 4.13 4.38 8.44", "In 6.24 2.96 8.44", "P 8.32 10.23 8.40", "In 10.56 8.98 8.28", "In 1.92 3.10 8.28", "In 1.94 9.01 8.27", "In 10.55 3.11 8.24"]}, "run_times": ["r²SCAN+rVV10 relaxation of the starting surface in our DFT code, with other functionals' single points (60 atoms): 1,436 s on 16 vCPUs (AMD EPYC 9755).", "r²SCAN+rVV10 relaxations of a gas in our DFT code, with other functionals' single points, 8 runs (1 to 4 atoms): 29 to 745 s each on 8 vCPUs (AMD EPYC, AMD EPYC 9755).", "relaxations with the treatment undone, on the learned potential PET-MAD-S (1.6): 26 s on 16 vCPUs (Intel Xeon Platinum 8488C).", "r²SCAN+rVV10 relaxations of the surfaces that products leave behind, in our DFT code, with other functionals' single points (59 atoms): 3,367 s on 16 vCPUs (AMD EPYC).", "HSE06 single points in our DFT code, from r²SCAN+rVV10's states (59 atoms): 3,872 s on 32 vCPUs (AMD EPYC 9755).", "basin hopping on the learned potentials PET-MAD-XS and PET-MAD-S (1.6), 5 runs (76 atoms): 259 to 1,754 s each on 16 vCPUs (AMD EPYC, Intel Xeon).", "random changes to structures, with no calculation, 2 runs: 6 to 8 s each on 4 vCPUs (Intel Xeon).", "relaxations with a learned potential, and not DFT, 6 runs (76 atoms): 2 to 15 s each on one shared H100.", "r²SCAN+rVV10 relaxations of a coverage's candidates in our DFT code, with other functionals' single points, 3 runs (76 atoms): 1,808 to 10,354 s each on 16 vCPUs (AMD EPYC 9755, Intel Xeon).", "r²SCAN+rVV10 relaxations of the surfaces that products leave behind, in our DFT code, with other functionals' single points (74 atoms): 4,851 s on 32 vCPUs (AMD EPYC 9755).", "HSE06 single points in our DFT code, from r²SCAN+rVV10's states (76 atoms): 183 s on one H100."]}